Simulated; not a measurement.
{"series": "SiH2I2* → SiH2I* + I* on NiSi₂(111)", "what_changes": "the layer that covers the face", "about": "These values are gathered from the members' own records, and the series may have further members that aren't given here. A pair of members is compared in the methods that have both. The methods disagree on it if two put it in opposite orders, each by more than any stated margin, and it's otherwise too close to tell if one is within that margin. Signs are counted likewise. A percentage is null where the mean size is within the margin. Agreement between methods doesn't show that they're right.", "quantities": [{"quantity": "the top above the free molecule, in eV", "methods_and_checks": ["Plane-wave PAW DFT. rev-vdW-DF2 made the structures and vibrations, from starts that learned potentials proposed, and r²SCAN+rVV10, optB88-vdW and RPBE are single points on those structures. optB88-vdW is close kin to rev-vdW-DF2, so their agreement shows little. RPBE has no dispersion, so it binds large fragments too weakly, to the slab and to each other. A star marks what is adsorbed. Energies are electronic, with no zero-point energy unless they say so. PET-MAD ran with D3 dispersion. A covered cell keeps its whole layer, and no barrier to getting through that is counted. Against 15 barriers of small molecules on Ru, Rh, Ir and NiAl, derived from measurements (three are those of functionals that match molecular beams, one of them RPBE), the mean absolute error was 0.41 eV (46% of the mean size) in rev-vdW-DF2, 0.50 (55%) in r²SCAN+rVV10, 0.35 (39%) in optB88-vdW and 0.16 (18%) in RPBE. On average rev-vdW-DF2 put the 7 from the gas 0.56 eV (77%) too low, the 5 splittings on the surface 0.29 eV (31%) too low and the 3 recombinations 0.28 eV (22%) too high. In rev-vdW-DF2, 29 differences between them of over 0.2 eV (0.87 on average) were 58% off, and 86% had the right sign. So rev-vdW-DF2 missed our pass mark (0.2 eV and 25%, with differences under 50% off and 85% right in sign). RPBE met it. Trends between faces are barely tested. No measured case had a halogen, a precursor or a large ligand, or was on Mo or a silicide. That check is of clean faces. Among spectators only two values were checked, water's binding among O on Ru and CO's barrier to burning among O on Rh (with 0.44 of a layer, against the measured 0.5), and the mean absolute error was 0.18 eV (20% of the mean size) in rev-vdW-DF2, 0.33 (37%) in r²SCAN+rVV10, 0.18 (21%) in optB88-vdW and 0.27 (30%) in RPBE. These are too few for a pass."], "members": [{"member": "none", "rev-vdW-DF2": -0.3, "r²SCAN+rVV10": -0.24, "optB88-vdW": -0.39, "RPBE": 0.67}, {"member": "PF3*, 2 in the cell, or 1.7 a nm²", "note": "On the lowest proposed path DFT couldn't converge this step's saddle, so the barrier is only an estimate, which may be too high or too low. Its own record lists doubts.", "rev-vdW-DF2": -0.47, "r²SCAN+rVV10": -0.37, "optB88-vdW": -0.61, "RPBE": 0.59}, {"member": "CH2CHCH2*, 6 in the cell, or 5.2 a nm²", "note": "On the lowest proposed path DFT couldn't converge this step's saddle, so the barrier is only an estimate, which may be too high or too low. Its own record lists doubts. ", "optB88-vdW": 1.08, "RPBE": 2.95}, {"member": "I*, 7 in the cell, or 6.1 a nm²", "rev-vdW-DF2": 0.22, "r²SCAN+rVV10": 0.12, "optB88-vdW": 0.2, "RPBE": 1.88}, {"member": "Cl*, 9 in the cell, or 7.8 a nm²", "note": "Its own record lists doubts. ", "rev-vdW-DF2": 2.41, "r²SCAN+rVV10": 2.71, "optB88-vdW": 2.36, "RPBE": 4.37}, {"member": "Cl*, 10 in the cell, or 8.7 a nm²", "note": "Its own record lists doubts. ", "rev-vdW-DF2": 2.06, "r²SCAN+rVV10": 2.32, "optB88-vdW": 2.01, "RPBE": 4.14}, {"member": "Ni*, 18 in the cell, or 15.6 a nm²", "note": "Its own record lists doubts.", "rev-vdW-DF2": -2.59, "r²SCAN+rVV10": -3.06, "optB88-vdW": -2.34}, {"member": "Si*, 18 in the cell, or 15.6 a nm²", "note": "Its own record lists doubts.", "rev-vdW-DF2": -0.12, "r²SCAN+rVV10": -0.09, "optB88-vdW": -0.18, "RPBE": 0.85}]}]}